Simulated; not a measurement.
{"formula": "Sr5Ca3Te8", "space_group": "R-3m", "property": "electronic permittivity and Born charges", "method": {"name": "HSE06 perturbation theory, with the ions held, on the structure from r²SCAN+rVV10", "program": "dft", "known_error": "In our tests of HSE06 on 19 crystals without moments, the electronic permittivity was typically 2% from the measured one, and at worst 35% too low."}, "notes": ["The indices and the reflectance, at normal incidence, hold well below the gap and above the vibrations, and the polarisability is by Clausius and Mossotti's relation. A single permittivity is a mean over directions, and the single index and the reflectance follow from the mean electronic permittivity. The principal indices are listed lowest first, and the birefringence is their spread.", "Tensors have x along a and y in the plane of a and b, and a Born tensor is that of the atom at its site's listed position, with a row for each direction of the field. An element's sites are numbered in the structure's order.", "The structure's stability wasn't tested in HSE06.", "The values leave out spin–orbit coupling.", "The remaining notes are on the crystal's structure and ground state.", "The gap in r²SCAN+rVV10 is typically 20 to 30% too narrow, by our tests.", "With spin–orbit coupling a gap in r²SCAN+rVV10 is usually too narrow, so it needn't be nearer the real one than the gap without."], "caution": "Some of these results are doubtful; see the notes after them.", "values": {"electronic_permittivity": 5.46, "refractive_index": 2.34, "principal_refractive_indices": [2.336, 2.336, 2.338], "birefringence": 0.002, "reflectance_below_the_gap": 0.16, "electronic_polarisability_Å3_per_formula_unit": 80.2, "electronic_permittivity_tensor": [[5.46, 0, 0], [0, 5.46, 0], [0, 0, 5.47]], "born_charges_e": [{"site": "Sr1", "mean": 2.32, "tensor": [[2.38, 0, 0], [0, 2.38, 0], [0, 0, 2.21]]}, {"site": "Sr2", "mean": 2.32, "tensor": [[2.26, 0, 0], [0, 2.26, 0], [0, 0, 2.44]]}, {"site": "Sr3", "mean": 2.39, "tensor": [[2.4, 0, 0], [0, 2.31, 0.02], [0, 0.02, 2.47]]}, {"site": "Ca", "mean": 2.35, "tensor": [[2.35, 0, 0], [0, 2.43, -0.03], [0, -0.03, 2.27]]}, {"site": "Te1", "mean": -2.37}, {"site": "Te2", "mean": -2.36, "tensor": [[-2.34, -0.02, 0.04], [-0.02, -2.37, -0.02], [0.04, -0.02, -2.36]]}]}, "structure": {"cell": {"a": 9.26, "c": 22.692}, "sites": [["Sr", "3a", 0, 0, 0], ["Sr", "3b", 0, 0, 0.5], ["Sr", "9d", 0.5, 0, 0.5], ["Ca", "9e", 0.5, 0, 0], ["Te", "6c", 0, 0, 0.2542], ["Te", "18h", 0.1638, 0.8362, 0.5862]], "relaxed_in": "r²SCAN+rVV10", "starting_structure": "a calculated one from the Alexandria database"}, "ground_state": {"method": "r²SCAN+rVV10", "program": "dft", "energy_above_hull_meV_per_atom": 9, "magnetic_order": "none"}, "notes_on_the_results": {"notes": ["Those differ slightly, which adds to the error of any difference between the runs, and can by itself fail a check.", "The field's k-mesh was a little too coarse. So HSE06's response is corrected by two thirds of the change that r²SCAN shows from that mesh to a converged one, since HSE06's electronic permittivity changed by about that share in our tests. Uncorrected, the mean electronic permittivity is 5.32."]}, "run_times": {"this_property": ["HSE06 single point (16 atoms, 2×2×2 k-mesh): 8 s on 16 vCPUs (AMD EPYC).", "HSE06 DFPT permittivity and Born charges with their ground state (16 atoms, 2×2×2 k-mesh): 4.7 min on 32 vCPUs (Intel Xeon).", "r²SCAN DFPT permittivity and Born charges with their ground state (16 atoms, 2×2×2 k-mesh): 4.5 min on 4 vCPUs (Intel Xeon).", "r²SCAN DFPT permittivity and Born charges with their ground state (16 atoms, 3×3×3 k-mesh, further k-points of its own for the field's response): 48 s on 16 vCPUs (AMD EPYC).", "Together these used 3.0 vCPU-hours."]}}